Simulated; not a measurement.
{"formula": "NbRh5Ge", "space_group": "P4/mmm", "property": "plasma frequency and Fermi velocity", "method": {"name": "r²SCAN", "program": "The DFT code and BoltzTraP2 26.3.1", "known_error": "In our tests on 28 metals, its plasma frequencies missed the measured ones by 13% in the median and were mostly too high, most of all in the magnets Fe and FeSn, at 1.7 and 2.6 times the measured."}, "notes": ["BoltzTraP2 interpolated the bands from 450 irreducible k-points. The sums over the Fermi surface are at 300 K, without spin–orbit coupling. The plasma frequency is Drude's, unscreened. All electrons are taken to have one mean free path λ, which isn't calculated. Correlations that make electrons heavier are left out."], "structure": {"cell": {"a": 3.937, "c": 6.733}, "sites": [["Nb", "1a", 0, 0, 0], ["Rh", "1c", 0.5, 0.5, 0], ["Rh", "4i", 0, 0.5, 0.2775], ["Ge", "1d", 0.5, 0.5, 0.5]], "relaxed_in": "r²SCAN", "starting_structure": "a calculated one from the Alexandria database"}, "values": {"plasma_frequency_eV": 4.76, "rms_fermi_velocity_1e5_m_per_s": 4.93, "resistivity_times_mean_free_path_1e-16_ohm_m2": 11.7, "lowest_plasma_frequency_eV": 4.59, "highest_plasma_frequency_eV": 5.06, "resistivity_times_mean_free_path_along_best_axis_1e-16_ohm_m2": 10.2, "resistivity_times_mean_free_path_along_worst_axis_1e-16_ohm_m2": 12.6}, "ground_state": {"method": "r²SCAN", "program": "dft", "energy_above_hull_meV_per_atom": 46, "magnetic_order": "none"}, "notes_on_the_results": {"notes": ["The plasma frequency is 4.59 eV in the ab plane and 5.06 along c, with a root mean square of 4.76. On their own k-mesh, these sums have 0.53 states per eV and atom at the Fermi level.", "The resistivity times λ is 12.6 × 10⁻¹⁶ Ω m² in the ab plane and 10.2 along c, with a harmonic mean of 11.7."]}, "run_times": {"this_property": ["r²SCAN single point with band energies, 2 runs (7 atoms, 392 k-points): 7 s (bands at 84 k-points) and 20 s (bands at 192 k-points) on 4 vCPUs.", "r²SCAN single point with band energies, 3 runs (7 atoms, 392 k-points): from 12 s (bands at 320 k-points) to 17 s (bands at 450 k-points) on 16 vCPUs, summing to 42 s.", "BoltzTraP2, band interpolation and Boltzmann transport, 3 runs (7 atoms): from 7 s (10 bands, 84 irreducible k-points) to 7 s (9 bands, 450 irreducible k-points) on 4 vCPUs (Intel Xeon), summing to 21 s.", "Together these used 14 vCPU-minutes."]}}